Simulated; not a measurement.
{"formula": "CsCrW2O8", "space_group": "P-3m1", "property": "magnetocrystalline anisotropy and orbital moments", "method": {"name": "r²SCAN with spin–orbit coupling, in the projected form, by second variation", "program": "dft", "known_error": "On insulators with first-row d³ or high-spin d⁵ ions in our tests, it missed the measured anisotropy by up to 0.35 meV per magnetic atom. On eight of those in the DFT code, second variation missed by up to 0.13 meV, which was half of that crystal's measured value, and gave the wrong sign for one with a tiny anisotropy. r²SCAN has no unique form for spins that can tilt. On 60 random magnets with small cells, in the DFT code but with older PAW data and coarser k-meshes, the spin–orbit part in its multicollinear form, which we trust less, differed from the projected form's by a median of 21%, and had the other sign for 6. In the projected form, second variation came within 10% of self-consistent runs for 56 of the 58 of those that had both."}, "notes": ["These values belong to the calculated collinear order, which may well not be the real one, and another order would have others.", "Spin–orbit coupling is added to the collinear state by second variation. In r²SCAN the spin moments within atomic spheres are Cr ±2.35 μB. This calculation leaves out the U, so its moments and gap differ from the ground state's. Without spin–orbit coupling, and on a rough k-mesh, the gap is about 2.9 eV.", "With so heavy an element, second variation can be a third off a self-consistent result.", "None of the insulators with first-row d³ or high-spin d⁵ ions that we set against measurement had a measured anisotropy over 0.3 meV per magnetic atom. Where the calculated one was larger, PBE and r²SCAN have differed by as much as a factor of two or three.", "The anisotropy is for 0 K, and includes the dipolar energy. We haven't tested the orbital moments against measurements.", "The remaining notes are on the crystal's structure and ground state.", "In our tests on oxides, the gap in r²SCAN with a U missed measured ones by 0.5 eV on average, and was about as often too wide as too narrow.", "r²SCAN+U can choose the wrong magnetic order, or give one to a crystal that really has none."], "structure": {"cell": {"a": 5.703, "c": 8.042}, "sites": [["Cs", "1a", 0, 0, 0], ["Cr", "1b", 0, 0, 0.5], ["W", "2d", "1/3", "2/3", 0.2899], ["O", "2d", "1/3", "2/3", 0.0734], ["O", "6i", 0.161, 0.839, 0.3574]], "relaxed_in": "r²SCAN+U (U = 1 eV on Cr and 3 eV on W)", "starting_structure": "a calculated one from the Open Quantum Materials Database"}, "values": {"anisotropy_constant_MJ_per_m3": 0.29, "anisotropy_energy_meV_per_magnetic_atom": 0.42, "easy_axis": "[−0.02 −0.04 1]", "direction_is_clear_of_the_known_error": true, "orbital_moments_μB": {"spins along [−0.02 −0.04 1]": {"Cr": -0.056}, "spins along [0.50 1 0.02]": {"Cr": -0.043}}}, "ground_state": {"method": "r²SCAN+U", "program": "dft", "energy_above_hull_meV_per_atom": 46, "magnetic_order": "antiferromagnetic"}, "notes_on_the_results": {"notes": ["In the calculated order, spins are opposed in 2/3 of the Cr–Cr pairs at 5.70 Å and in all at 8.04 Å. The real crystal's pattern can be another.", "The easiest direction is [−0.02 −0.04 1]. Spins along [0.50 1 0.02] cost 0.42 meV per magnetic atom more, and along a, the hardest, 0.43. The barrier between the first two is K = 0.295 MJ/m³. The order has less symmetry than the crystal, and this is for the domain whose spins are reversed by the shortest step along [110] and kept by that along a.", "In meV per magnetic atom, the energy along [0.50 1 0.02] less that along [−0.02 −0.04 1] is made of +0.41 from spin–orbit coupling in second variation and +0.01 from the dipolar fields between the atoms (without a sample's shape). Half the change in each element's spin–orbit energy is Cs +0.00, Cr +0.16, W +0.26, O +0.00. That splits what two elements cause together equally between them, and would add up to the first part if second order were exact.", "Orbital moments are means over a site's atoms, projected on orthogonalised (Löwdin) atomic orbitals, in second variation, and positive where parallel to the atom's spin.", "The dipolar part is summed over the spin density of the run without spin–orbit coupling. It leaves out each atom's field on itself, taking an atom to be all the points that lie nearest to it.", "In its projected form, r²SCAN sees the spin density only along the direction that is being tested, so a tilt of the spins away from that direction has no exchange field.", "The finest k-mesh has 240 points, with a smearing of 0.05 eV. The directions are compared by their free energies at that smearing. The PAW data and the cutoff, of 594 eV, are the defaults of the DFT code."]}, "run_times": {"this_property": ["r²SCAN single point (24 atoms, 30 k-points, spin-polarised): 68 s on 4 vCPUs (Intel Xeon).", "NumPy and SciPy, dipolar sum over the spin density: 50 s on 4 vCPUs (Intel Xeon).", "r²SCAN single point with force-theorem magnetic anisotropy, continued from the converged state, 2 runs (24 atoms, 30 k-points, spin-polarised): 5.3 min and 17 min (240-point k-mesh for the non-self-consistent bands) on 4 vCPUs (Intel Xeon).", "Together these used 97 vCPU-minutes."]}}